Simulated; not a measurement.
{"formula": "Sr6NiAu2", "space_group": "R-3", "property": "orbital make-up of the electronic states", "method": {"name": "r²SCAN, with Löwdin's projections of the states", "program": "our DFT code", "known_error": "In our tests on 61 crystals, our DFT code and VASP agreed within 0.05 eV on a centre and 1 point on a share nine times in ten, but another choice of orbitals often changes a share by 10 to 60% of itself, and typically moves a centre by 0.1 eV, or by 0.3 for an early metal's d and 0.7 for a metal's p."}, "notes": ["Our DFT code projects the states on free atoms' orbitals, made orthogonal by Löwdin's method, and our own script averages over energy, so counts and shares are approximate.", "A shell's centre is the mean energy of the middle 80% of its filled states, over all its element's atoms, and its marks are the means around their 10% and 90% points. Its count includes its share of the bonds, so a formally empty shell has one too.", "Energies are from the Fermi level, and states are counted down to −12 eV. A shell may have gaps between its marks, so its centre is a mean and needn't be a level. Weight in a distant band can pull a mark far out, and the centre too.", "Densities of states are of both spins, and are converged to about 5%, except beside narrow peaks and in dips. Those at the Fermi level are averaged over about 0.1 eV, so beside a steep edge they take in its tail.", "The rest of the states lies in shells that aren't named, such as most elements' outer s, or in no orbital, as between the atoms. Most metals' empty p shells aren't projected on, so their neighbours' counts and shares take in part of that weight.", "The empty d shell of Sr is projected on for the shares, and not for the counts.", "The d shell of Sr is wide enough to take in part of the neighbours' states, so its weight at the Fermi level can be too high.", "These states are calculated without spin–orbit coupling, which would split Au 5d."], "caution": "The crystal's structure or ground state is in some doubt; see the notes after the results.", "structure": {"cell": {"a": 7.636, "c": 21.524}, "sites": [["Sr", "18f", -0.0028, 0.3177, 0.0816], ["Ni", "3a", 0, 0, 0], ["Au", "6c", 0, 0, 0.1708]], "relaxed_in": "r²SCAN", "starting_structure": "a calculated one from the Alexandria database"}, "values": {"filled_shells": {"Ni 3d": {"electrons_per_atom": 9.2, "centre_eV": -1.24, "lower_mark_eV": -1.4, "upper_mark_eV": -1.0}, "Au 5d": {"electrons_per_atom": 9.9, "centre_eV": -4.83, "lower_mark_eV": -4.9, "upper_mark_eV": -4.7}}, "states_at_the_fermi_level_per_eV_per_atom": 0.59, "mean_states_per_eV_per_atom_in_ranges_from_the_fermi_level": {"−1.5 to 0 eV": 1.22, "−0.3 to 0 eV": 0.65, "0 to 0.3 eV": 0.67, "0 to 1.5 eV": 0.99}, "shares_at_the_fermi_level_percent": {"Sr 4d": 59, "Ni 3d": 3, "Au 5d": 1, "the rest": 36}, "states_at_the_fermi_level_per_eV_per_atom_of_its_element": {"Sr 4d": 0.53, "Ni 3d": 0.18, "Au 5d": 0.021}}, "ground_state": {"method": "r²SCAN", "program": "our DFT code", "energy_above_hull_meV_per_atom": 87, "magnetic_order": "ferromagnetic", "kind_of_order_is_decided_in_this_method": false}, "notes_on_the_results": {"notes": ["Within 1.5 eV of the Fermi level the density of states, per eV and atom and averaged over about 0.1 eV, is highest (3.45) at −1.25 eV. It stays above half of that from −1.43 to −1.07 eV. Within 1.5 eV of the Fermi level it is lowest (0.48) at −0.35 eV.", "The remaining notes are on the crystal's structure and ground state.", "The magnetic order is undecided, since no order with opposed spins was tried. DFT often gives a metal weak moments that the real one lacks, so this one's may not be real."]}, "run_times": {"this_property": ["Our DFT code, r²SCAN single point with density of states, 4 runs (9 atoms, 6×6×6 k-mesh, 11×11×11 k-mesh for the density of states, spin-polarised): 80 s to 8.7 min each on 16 vCPUs, summing to 20 min.", "Of these, the runs added for the analysis of the shells (methods run: r²SCAN) used 2.9 vCPU-hours.", "Of these, the runs added for the analysis of the Fermi level (methods run: r²SCAN) used 2.6 vCPU-hours.", "A calculation may also rest on runs that weren't added for it."]}}